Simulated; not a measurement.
{"formula": "Sr2MgZrS5", "space_group": "Cmc2_1", "property": "infrared spectrum", "method": {"name": "r²SCAN, from the harmonic vibrations at Γ and the Born charges", "program": "dft", "known_error": "In our tests of r²SCAN on 200 measured infrared and Raman lines of 41 crystals, half of the frequencies were within 1.6% and nine in ten within 7%, soft ones worst, but no intensity was compared with a measurement."}, "notes": ["By symmetry, the optical modes are 9A2, seen in Raman spectra alone; and 17A1 + 8B1 + 17B2, seen in both Raman and infrared spectra.", "Only a few kinds of bond are examined in naming a mode's motion, so it may also stretch others.", "The lines are at their harmonic, transverse frequencies. Stability away from Γ wasn't calculated. Intensities are areas, averaged over directions and for a mole of the formula as it's written. A relative one has the largest as 100, and is null where symmetry forbids the line. Brackets give the direction of the field that is absorbed. Only the main shares of the kinetic energy are given.", "The remaining notes are on the crystal's structure and ground state.", "The gap in r²SCAN is typically 20 to 30% too narrow, by our tests."], "structure": {"cell": {"a": 3.95, "b": 16.83, "c": 12.851}, "sites": [["Sr", "4a", 0, 0.0946, 0], ["Sr", "4a", 0, 0.1305, 0.3636], ["Mg", "4a", 0, 0.4486, 0.219], ["Zr", "4a", 0, 0.2196, 0.6451], ["S", "4a", 0, 0.0668, 0.6127], ["S", "4a", 0, 0.2731, 0.0075], ["S", "4a", 0, 0.3004, 0.2752], ["S", "4a", 0, 0.3667, 0.6712], ["S", "4a", 0, 0.4986, 0.8897]], "relaxed_in": "r²SCAN", "starting_structure": "a calculated one from the Alexandria database"}, "values": {"infrared_active_lines": 42, "strongest_line_cm-1": 221, "its_intensity_km_per_mol": 1131, "total_intensity_km_per_mol": 4946, "highest_polar_longitudinal_frequency_cm-1": 433, "lines": [{"frequency_cm-1": 42, "symmetry": "A2", "relative_intensity": null, "raman_active": true, "kinetic_energy": "Zr 66%, S 18%"}, {"frequency_cm-1": 49, "symmetry": "A1 (∥ c)", "relative_intensity": 3, "raman_active": true, "kinetic_energy": "Sr 34%, S 31%, Zr 28%"}, {"frequency_cm-1": 57, "symmetry": "B1 (∥ a)", "relative_intensity": 26, "raman_active": true, "kinetic_energy": "Zr 72%, Sr 22%"}, {"frequency_cm-1": 63, "symmetry": "A2", "relative_intensity": null, "raman_active": true, "kinetic_energy": "Sr 63%, Zr 22%"}, {"frequency_cm-1": 68, "symmetry": "A1 (∥ c)", "relative_intensity": 0, "raman_active": true, "kinetic_energy": "Sr 52%, S 19%, Zr 16%"}, {"frequency_cm-1": 71, "symmetry": "B2 (∥ b)", "relative_intensity": 0, "raman_active": true, "kinetic_energy": "Sr 91%"}, {"frequency_cm-1": 80, "symmetry": "A1 (∥ c)", "relative_intensity": 0, "raman_active": true, "kinetic_energy": "Sr 75%, S 18%"}, {"frequency_cm-1": 87, "symmetry": "B2 (∥ b)", "relative_intensity": 0, "raman_active": true, "kinetic_energy": "Zr 53%, S 29%, Sr 16%"}, {"frequency_cm-1": 91, "symmetry": "A2", "relative_intensity": null, "raman_active": true, "kinetic_energy": "Sr 77%"}, {"frequency_cm-1": 99, "symmetry": "B1 (∥ a)", "relative_intensity": 22, "raman_active": true, "kinetic_energy": "Sr 70%, S 22%"}, {"frequency_cm-1": 106, "symmetry": "B1 (∥ a)", "relative_intensity": 38, "raman_active": true, "kinetic_energy": "Sr 49%, S 33%"}, {"frequency_cm-1": 108, "symmetry": "A1 (∥ c)", "relative_intensity": 15, "raman_active": true, "kinetic_energy": "S 38%, Sr 35%"}, {"frequency_cm-1": 108, "symmetry": "A2", "relative_intensity": null, "raman_active": true, "kinetic_energy": "S 51%, Mg 23%, Sr 21%"}, {"frequency_cm-1": 114, "symmetry": "B2 (∥ b)", "relative_intensity": 1, "raman_active": true, "kinetic_energy": "Sr 76%, S 19%"}, {"frequency_cm-1": 117, "symmetry": "B2 (∥ b)", "relative_intensity": 17, "raman_active": true, "kinetic_energy": "Mg 51%, S 31%"}, {"frequency_cm-1": 123, "symmetry": "B2 (∥ b)", "relative_intensity": 0, "raman_active": true, "kinetic_energy": "Sr 56%, Mg 23%, S 20%"}, {"frequency_cm-1": 125, "symmetry": "A1 (∥ c)", "relative_intensity": 0, "raman_active": true, "kinetic_energy": "Sr 37%, S 34%, Mg 15%"}, {"frequency_cm-1": 128, "symmetry": "B2 (∥ b)", "relative_intensity": 0, "raman_active": true, "kinetic_energy": "Sr 40%, Zr 27%, S 27%"}, {"frequency_cm-1": 146, "symmetry": "A1 (∥ c)", "relative_intensity": 0, "raman_active": true, "kinetic_energy": "S 43%, Mg 37%"}, {"frequency_cm-1": 150, "symmetry": "B1 (∥ a)", "relative_intensity": 45, "raman_active": true, "kinetic_energy": "S 77%, Mg 22%"}, {"frequency_cm-1": 158, "symmetry": "A1 (∥ c)", "relative_intensity": 0, "raman_active": true, "kinetic_energy": "Sr 73%, S 17%"}, {"frequency_cm-1": 160, "symmetry": "A2", "relative_intensity": null, "raman_active": true, "kinetic_energy": "S 79%, Mg 18%"}, {"frequency_cm-1": 174, "symmetry": "B2 (∥ b)", "relative_intensity": 8, "raman_active": true, "kinetic_energy": "S 43%, Sr 32%, Mg 20%"}, {"frequency_cm-1": 181, "symmetry": "B1 (∥ a)", "relative_intensity": 2, "raman_active": true, "kinetic_energy": "S 97%"}, {"frequency_cm-1": 184, "symmetry": "A1 (∥ c)", "relative_intensity": 11, "raman_active": true, "kinetic_energy": "S 81%, Sr 15%"}, {"frequency_cm-1": 184, "symmetry": "A2", "relative_intensity": null, "raman_active": true, "kinetic_energy": "S 93%"}, {"frequency_cm-1": 193, "symmetry": "B2 (∥ b)", "relative_intensity": 0, "raman_active": true, "kinetic_energy": "S 88%"}, {"frequency_cm-1": 209, "symmetry": "A2", "relative_intensity": null, "raman_active": true, "kinetic_energy": "S 91%"}, {"frequency_cm-1": 210, "symmetry": "A1 (∥ c)", "relative_intensity": 0, "raman_active": true, "kinetic_energy": "S 80%"}, {"frequency_cm-1": 214, "symmetry": "B1 (∥ a)", "relative_intensity": 27, "raman_active": true, "kinetic_energy": "S 83%, Sr 17%"}, {"frequency_cm-1": 217, "symmetry": "A2", "relative_intensity": null, "raman_active": true, "kinetic_energy": "S 92%"}, {"frequency_cm-1": 219, "symmetry": "B2 (∥ b)", "relative_intensity": 8, "raman_active": true, "kinetic_energy": "S 83%"}, {"frequency_cm-1": 221, "symmetry": "B1 (∥ a)", "relative_intensity": 3, "raman_active": true, "kinetic_energy": "S 99%", "motion": "stretches Zr–S"}, {"frequency_cm-1": 221, "symmetry": "B2 (∥ b)", "relative_intensity": 100, "raman_active": true, "kinetic_energy": "S 64%, Zr 25%"}, {"frequency_cm-1": 226, "symmetry": "A1 (∥ c)", "relative_intensity": 15, "raman_active": true, "kinetic_energy": "S 62%, Zr 37%", "motion": "stretches Zr–S"}, {"frequency_cm-1": 242, "symmetry": "A1 (∥ c)", "relative_intensity": 7, "raman_active": true, "kinetic_energy": "S 65%, Zr 25%", "motion": "stretches Zr–S"}, {"frequency_cm-1": 243, "symmetry": "B2 (∥ b)", "relative_intensity": 11, "raman_active": true, "kinetic_energy": "S 88%"}, {"frequency_cm-1": 247, "symmetry": "B2 (∥ b)", "relative_intensity": 8, "raman_active": true, "kinetic_energy": "S 89%", "motion": "stretches Zr–S"}, {"frequency_cm-1": 255, "symmetry": "A1 (∥ c)", "relative_intensity": 9, "raman_active": true, "kinetic_energy": "S 84%"}, {"frequency_cm-1": 269, "symmetry": "A1 (∥ c)", "relative_intensity": 0, "raman_active": true, "kinetic_energy": "S 95%"}, {"frequency_cm-1": 271, "symmetry": "B2 (∥ b)", "relative_intensity": 3, "raman_active": true, "kinetic_energy": "S 98%"}, {"frequency_cm-1": 288, "symmetry": "A1 (∥ c)", "relative_intensity": 3, "raman_active": true, "kinetic_energy": "S 88%"}, {"frequency_cm-1": 294, "symmetry": "A1 (∥ c)", "relative_intensity": 0, "raman_active": true, "kinetic_energy": "S 87%", "motion": "stretches Zr–S"}, {"frequency_cm-1": 298, "symmetry": "B2 (∥ b)", "relative_intensity": 0, "raman_active": true, "kinetic_energy": "S 85%", "motion": "stretches Zr–S"}, {"frequency_cm-1": 307, "symmetry": "B2 (∥ b)", "relative_intensity": 4, "raman_active": true, "kinetic_energy": "S 64%, Zr 29%", "motion": "stretches Zr–S"}, {"frequency_cm-1": 330, "symmetry": "B2 (∥ b)", "relative_intensity": 1, "raman_active": true, "kinetic_energy": "S 93%", "motion": "stretches Zr–S"}, {"frequency_cm-1": 330, "symmetry": "A1 (∥ c)", "relative_intensity": 0, "raman_active": true, "kinetic_energy": "S 94%", "motion": "stretches Zr–S"}, {"frequency_cm-1": 369, "symmetry": "A2", "relative_intensity": null, "raman_active": true, "kinetic_energy": "Mg 53%, S 47%", "motion": "stretches Mg–S"}, {"frequency_cm-1": 369, "symmetry": "B1 (∥ a)", "relative_intensity": 17, "raman_active": true, "kinetic_energy": "Mg 53%, S 47%", "motion": "stretches Mg–S"}, {"frequency_cm-1": 405, "symmetry": "A1 (∥ c)", "relative_intensity": 23, "raman_active": true, "kinetic_energy": "Mg 71%, S 28%", "motion": "stretches Mg–S"}, {"frequency_cm-1": 431, "symmetry": "B2 (∥ b)", "relative_intensity": 2, "raman_active": true, "kinetic_energy": "Mg 65%, S 34%", "motion": "stretches Mg–S"}]}, "ground_state": {"method": "r²SCAN", "program": "dft", "energy_above_hull_meV_per_atom": 36, "magnetic_order": "none"}, "notes_on_the_results": {"notes": ["The Born charges, as means over directions and each element's atoms, are 2.58 for Sr, 1.98 for Mg, 5.13 for Zr and −2.45 for S. A line's dipole needn't follow from the mean Born charges, since their principal values run from 2.24 to 3.34 for Sr, from 1.56 to 2.63 for Mg, from 2.97 to 7.14 for Zr and from −3.92 to −1.49 for S."]}, "run_times": {"this_property": ["r²SCAN DFPT Γ-point phonons, permittivity and Born charges with their ground state (18 atoms, 81 k-points, further k-points of its own for the field's response): 2.0 min on 16 vCPUs (AMD EPYC)."]}}